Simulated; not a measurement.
{"material": "anatase TiO₂ with 1 Nd for Ti and 1 Ta for Ti in 16 formula units, in the lowest arrangement found, stress-free", "wanted": "its permittivity, soft modes and gap, as a capacitor's dielectric", "series": ["anatase TiO₂ with 1 M for Ti and 1 Ta for Ti in 16 formula units, in the lowest arrangement found, stress-free: M changes", "anatase TiO₂ with n times 1 Nd for Ti and 1 Ta for Ti, in the lowest arrangement found, stress-free: the share changes", "anatase TiO₂ with 1 Nd for Ti in 16 formula units, made neutral, in the lowest arrangement found, stress-free: what makes it neutral changes", "anatase TiO₂ with 1 Nd for Ti and 1 M for Ti in 16 formula units, in the lowest arrangement found, stress-free: M changes"], "method": "Plane-wave PAW DFT in VASP 6.6.1 (a patched build, r10), at 0 K and without spin, in a neutral periodic cell, Ti₁₄NdTaO₃₂. It has a cutoff of 600 eV, mostly the GW potentials, a correction for Pulay stress, and 4 k-points, moved a quarter of a step off Γ. The 4f shell of Nd is held in the core. The learned potential PET-MAD relaxed all 5 distinct arrangements of the added and missing atoms. It then searched for distortions from 184 shaken starts, and PBEsol relaxed its lowest 6 minima and went on from the lowest. The arrangements had two searches, of which the second and longer favoured symmetric ones, and replaced the first only if PBEsol put it 3 meV per formula unit lower. Each functional relaxed the atoms and the lattice itself, and went on downhill wherever a vibration at Γ was unstable, alone or with a strain, whose stiffness was taken from the learned potential. So only distortions with this cell's period were tried. Force constants are by central differences: along all 141 directions in PBEsol, and along the soft and polar ones (24 in r²SCAN+rVV10 and 27 in the LDA) in the others, with PBEsol's between the rest. Optical permittivities and Born charges are by perturbation theory, which VASP doesn't have for meta-GGAs. So each permittivity that is labelled r²SCAN+rVV10 has that functional's structure and forces, but PBEsol's optical part and Born charges on that structure. For fields of 1 MV/cm, the atoms are relaxed at fixed strain under the field's forces on their zero-field Born charges, with the symmetry that the field leaves. Gaps are on a finer mesh through Γ. A hybrid's is for the r²SCAN+rVV10 structure, as PBEsol's gap there plus the hybrid's change from it on a coarse mesh. The dielectric-dependent hybrid is PBE0 with its share of exact exchange set to 1 over PBEsol's mean optical permittivity there.", "definitions": "Permittivities are relative and at fixed strain, for one domain with classical ions at 0 K, and have no part from moving walls, hopping defects or carriers. a, b and c are the conventional axes of the ideal anatase structure, as this cell deforms them. Where it shears them, values along a, b and c are along the three perpendicular directions that lie nearest to them. A mean is a third of the trace. A numerical range is for every force constant being 0.1 eV/Å² stiffer or softer, and a permittivity is given as over a value where a direction that carries a dipole is too flat to resolve. The permittivity between two fields is the change in electric displacement over the change in field, each applied to the relaxed cell. An axis's soft mode is the lowest transverse vibration that gives at least a tenth of the ions' permittivity along it, or else the one that gives most. Where several give about a tenth, a slight change in the forces can change which that is. A negative frequency is an imaginary one. A polar distortion is one that allows a polarisation which the ions on their ideal sites wouldn't, and may be only a dopant's off-centring. Shifts are from the nearest ideal sites, less the anions' mean shift. Their polarisation has no part from the electrons, and includes that of the atoms that move around a dopant or vacancy, which isn't ferroelectricity. Space groups hold within 0.012 Å, and coordinations are Hoppe's effective ones. A cell's framework is the bonds of the cations on Ti's sites, up to 1.3 times each one's mean length. The cell counts as its phase while it keeps most of the ideal framework's bonds, gains few others, and keeps roughly its shape, so it may be tilted, distorted, or rebuilt around a dopant.", "known_errors": ["Against measurements, where the first method is judged by marks that were set beforehand. In these checks alone, a cell with any polar distortion counts as having a 1/ε of 0, since none of the measured crystals is ferroelectric.", "1/ε of rutile, anatase, SnO₂ and GeO₂ at room temperature, in r²SCAN+rVV10, PBEsol and the LDA: 7 values are off by a mean 27%, 31% and 21%, or with signs −23%, −31% and −19% (mark 20%). That misses.", "1/ε of rutile, titanates and BaZrO₃ under 50 K, in r²SCAN+rVV10, PBEsol and the LDA: 6 values are off by a mean 32%, 49% and 31%, or with signs −27%, −49% and −2.7% (mark 20%). That misses.", "1/ε between undoped oxides or their axes, in r²SCAN+rVV10, PBEsol and the LDA: 20 changes are off by 23%, 24% and 26% of their mean size (mark 50%); the sign is right in 20, 20 and 20 of 20 (mark 80%). That passes. Scored again afterwards, with each polar cell's own permittivity: 20 changes are off by 24%, 26% and 26% of their mean size; the sign is right in 20, 19 and 20 of 20.", "1/ε with doping or alloying, in rutile, perovskites and MgO, where Al in rutile has only a sign, in r²SCAN+rVV10, PBEsol and the LDA: 7 changes are off by 132%, 122% and 136% of their mean size (mark 50%); the sign is right in 8, 5 and 7 of 10 (mark 80%). That misses. Scored again afterwards, with each polar cell's own permittivity: 7 changes are off by 62%, 72% and 63% of their mean size; the sign is right in 8, 6 and 7 of 10.", "SrTiO₃'s permittivity between ±1 MV/cm at room temperature, from a fit that is probably extrapolated, and which of two directions in rutile a field lowers more, in r²SCAN+rVV10, PBEsol and the LDA: 1 value is off by 39%, 54% and 17%, or with signs 39%, 54% and 17% (mark 30%); the sign is right in 1, 1 and 1 of 1 (mark 100%). That misses.", "Undoped oxides' soft modes at room temperature, in r²SCAN+rVV10, PBEsol and the LDA: 11 values are off by a mean 17%, 27% and 15%, or with signs −14%, −27% and −9% (mark 15%). That misses.", "Undoped oxides' lattice constants at room temperature, in r²SCAN+rVV10, PBEsol and the LDA: 12 values are off by a mean 0.2%, 0.3% and 1.2%, or with signs −0.2%, −0.3% and −1.2% (mark 0.5%). That passes.", "Undoped oxides' optical permittivity, which for the first method is PBEsol's on its structure, in r²SCAN+rVV10, PBEsol and the LDA: 7 values are off by a mean 15%, 16% and 15%, or with signs 15%, 16% and 15% (mark 10%). That misses.", "Undoped oxides' gaps, mostly optical ones, in HSE06, the dielectric-dependent hybrid, r²SCAN+rVV10, PBEsol and the LDA: 18 values are off by a mean 8%, 6%, 29%, 42% and 40%, or with signs −2.6%, 3.0%, −29%, −42% and −40% (mark 10%); 11 changes are off by 38%, 20%, 38%, 48% and 43% of their mean size (mark 50%); the sign is right in 10, 11, 10, 9 and 10 of 11 (mark 80%). That passes.", "A ferroelectric cell's permittivity is that of one frozen domain. So a dopant or strain that makes it more polar can lower it here, and yet raise it at room temperature, by bringing the Curie point nearer. No such permittivity has a check against measurements.", "A finer k-mesh moved a soft mode's force constant by up to 0.1 eV/Å² in rutile, anatase and SrTiO₃, which is about 3% of a permittivity of 100, and 30% of one of 1,000. Equivalent axes can differ by as much. Four cases were repeated whole on finer meshes, which moved their gaps by under 1%.", "In the first 63 repeats in Quantum ESPRESSO, with other potentials, PBEsol's 1/ε differed by a median 3%. Soft crystals differed more: KTaO₃'s permittivity was about 330 here and 2,500 there, and BaO's 109 and 75.", "A doped cell is one arrangement, and not an average over them. So the arrangement, and the cell's shape, can decide the sign of a change, and of a trend with the share.", "The learned potential slightly favours polar forms. Of the first 135 cells that were searched again from another seed, two ended lower, by 1 and 4 meV per formula unit. "], "doubts": ["Some of these results are doubtful; see the notes after them."], "principal_static_permittivities": {"r²SCAN+rVV10": [24.3, 41.3, 54.8], "PBEsol": [25.5, 44.1, 58.8]}, "optical_permittivity_along_a_b_c": {"PBEsol on the r²SCAN+rVV10 structure": [6.33, 6.35, 5.78], "PBEsol": [6.32, 6.33, 5.77]}, "along b (the most polarisable axis in PBEsol)": {"static_permittivity's_numerical_range": {"r²SCAN+rVV10": [52.9, 55.0], "PBEsol": [56.6, 59.0]}, "permittivity_between_fields_of_±1_MV_per_cm": {"r²SCAN+rVV10": 78.7, "PBEsol": 83.6}, "polarisation_gained_in_each_field_uC_per_cm2": {"r²SCAN+rVV10": [4.55, 9.22], "PBEsol": [4.86, 9.76]}, "energy_stored_in_each_field_J_per_cm3": {"r²SCAN+rVV10": [2.26, 2.56], "PBEsol": [2.39, 2.7]}}, "its_share_of_the_ions'_permittivity": {"r²SCAN+rVV10": [0.29, 0.34, 0.25], "PBEsol": [0.3, 0.1, 0.24]}, "the_cell's_lowest_and_highest_optical_vibration_per_cm": {"PBEsol": [53, 905]}, "gap_eV": {"r²SCAN+rVV10": 2.5, "PBEsol": 2.12, "HSE06": 3.65, "dielectric-dependent hybrid": 3.58}, "dielectric-dependent_hybrid's_share_of_exact_exchange": 0.163, "space_group": {"r²SCAN+rVV10": "P1, with a polar distortion", "PBEsol": "P1, with a polar distortion", "LDA": "Pm, whose arrangement is itself polar"}, "a_b_c_A": {"r²SCAN+rVV10": [3.782, 3.808, 9.921], "PBEsol": [3.778, 3.803, 9.936]}, "angles_deg": {"r²SCAN+rVV10": [89.9, 90.6, 90.0], "PBEsol": [89.9, 90.6, 90.1]}, "volume_per_formula_unit_A3": {"r²SCAN+rVV10": 35.71, "PBEsol": 35.69}, "polarisation_of_the_ions'_shifts_by_formal_charges_uC_per_cm2": {"r²SCAN+rVV10": 5.8, "PBEsol": 5.7}, "what_explains_them_in_r²SCAN+rVV10": {"by_element": {"Ti": {"shortest_bond_A": 1.716, "coordination": 5.7, "largest_shift_A": 0.31}, "Nd": {"shortest_bond_A": 2.205, "coordination": 5.8, "largest_shift_A": 0.1}, "Ta": {"shortest_bond_A": 1.942, "coordination": 5.9, "largest_shift_A": 0.03}, "O": {"largest_shift_A": 0.72}}, "framework's_bonds": {"ideal": 96, "lost": 1, "new": 0}, "valence_edge": {"elements'_shares": {"O": 0.96}}, "conduction_edge": {"elements'_shares": {"Ti": 0.95}}}, "r²SCAN+rVV10_structure": {"cell_A": [[7.564, -0.003, -0.039], [-0.003, 7.615, 0.008], [-0.047, 0.01, 9.921]], "fractional_positions": {"Ti": "0.0006 0.0111 0.9870; 0.2808 0.2490 0.5215; 0.2441 0.9956 0.7480; 0.0013 0.5124 0.9872; 0.2492 0.7491 0.5033; 0.0028 0.7505 0.2320; 0.2444 0.4979 0.7482; 0.4969 0.9985 0.9935; 0.7658 0.2492 0.5212; 0.5068 0.2496 0.2344; 0.7437 0.9970 0.7553; 0.4972 0.5023 0.9938; 0.4936 0.7498 0.2388; 0.7439 0.4979 0.7553", "Nd": "0.0078 0.2508 0.2579", "Ta": "0.7498 0.7495 0.4978", "O": "0.9734 0.9810 0.1800; 0.2390 0.2491 0.7185; 0.0008 0.2493 0.4892; 0.2533 0.0036 0.9505; 0.2489 0.9943 0.5490; 0.0040 0.2502 0.0142; 0.2976 0.2496 0.3224; 0.9981 0.9848 0.7885; 0.9706 0.5206 0.1816; 0.2537 0.7488 0.7032; 0.0007 0.7500 0.4474; 0.2530 0.4958 0.9511; 0.2486 0.5039 0.5491; 0.0232 0.7505 0.0258; 0.2470 0.7492 0.2885; 0.9981 0.5159 0.7886; 0.4987 0.9974 0.1947; 0.7611 0.2492 0.7208; 0.5074 0.2495 0.5311; 0.7472 0.9921 0.9492; 0.7543 0.9951 0.5502; 0.5092 0.2500 0.0392; 0.7152 0.2491 0.3266; 0.4971 0.9997 0.7917; 0.4997 0.5021 0.1949; 0.7373 0.7489 0.7046; 0.4957 0.7491 0.4496; 0.7475 0.5086 0.9494; 0.7547 0.5036 0.5502; 0.4959 0.7499 0.0392; 0.7434 0.7510 0.2941; 0.4971 0.4979 0.7921"}}, "notes_on_the_results": {"doubts": ["In the LDA a vibration that carries a dipole is so soft that the static permittivity along b (the most polarisable axis in PBEsol) is uncertain by more than 20%.", "The functionals differ more than twofold on the static permittivity along b (the most polarisable axis in PBEsol).", "The cell has a polar distortion in r²SCAN+rVV10 and PBEsol but not in the LDA, so their static permittivities may lie on opposite sides of a polar instability.", "In r²SCAN+rVV10 and PBEsol a field of 1 MV/cm seems to switch the cell to another polarisation or form, which may even lie slightly lower, so the permittivity between the fields includes that jump, and may not be reversible.", "In r²SCAN+rVV10, PBEsol and the LDA the cell is polar, so its permittivity may be a frozen ferroelectric's, and far from that at room temperature."]}, "run_times": ["a search with the learned potential PET-MAD (48 atoms): 338 s on 16 vCPUs (AMD EPYC).", "a search with the learned potential PET-MAD (48 atoms): 355 s on 32 vCPUs (AMD EPYC).", "PBEsol relaxation in VASP, 9 runs (48 atoms): 500 to 1,264 s each on 32 vCPUs (AMD EPYC, Intel Xeon).", "PBEsol forces on displaced atoms in VASP, 11 runs (48 atoms): 1,503 to 3,459 s each on 32 vCPUs (AMD EPYC, Intel Xeon).", "r²SCAN+rVV10 relaxation in VASP, 2 runs (48 atoms): 946 to 1,460 s each on 32 vCPUs (AMD EPYC, Intel Xeon).", "PBEsol permittivity and Born charges by perturbation theory in VASP, 2 runs (48 atoms): 1,778 to 2,331 s each on 32 vCPUs (AMD EPYC, Intel Xeon).", "r²SCAN+rVV10 forces on displaced atoms in VASP, 7 runs (48 atoms): 803 to 2,540 s each on 32 vCPUs (AMD EPYC, Intel Xeon).", "r²SCAN+rVV10 relaxation under constant forces in VASP, 5 runs (48 atoms): 916 to 1,818 s each on 32 vCPUs (AMD EPYC, Intel Xeon).", "r²SCAN+rVV10 levels on a fine mesh in VASP (48 atoms): 1,373 s on 32 vCPUs (AMD EPYC).", "PBEsol relaxation under constant forces in VASP, 2 runs (48 atoms): 387 to 806 s each on 32 vCPUs (AMD EPYC, Intel Xeon).", "PBEsol levels on a fine mesh in VASP, 2 runs (48 atoms): 1,009 to 1,154 s each on 32 vCPUs (AMD EPYC).", "LDA relaxation in VASP (48 atoms): 712 s on 32 vCPUs (AMD EPYC).", "LDA forces on displaced atoms in VASP, 2 runs (48 atoms): 291 to 2,167 s each on 32 vCPUs (AMD EPYC, Intel Xeon).", "LDA permittivity and Born charges by perturbation theory in VASP (48 atoms): 2,645 s on 32 vCPUs (Intel Xeon).", "LDA relaxation under constant forces in VASP (48 atoms): 633 s on 32 vCPUs (AMD EPYC).", "LDA levels on a fine mesh in VASP (48 atoms): 825 s on 32 vCPUs (AMD EPYC).", "HSE06 single point in VASP (48 atoms): 3,786 s on 32 vCPUs (AMD EPYC).", "dielectric-dependent hybrid single point in VASP (48 atoms): 1,960 s on 32 vCPUs (AMD EPYC)."]}